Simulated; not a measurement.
{"formula": "SrCuScSe3", "space_group": "Cmcm", "property": "Bader charges", "method": {"name": "r²SCAN, with Bader's analysis of the density", "program": "our DFT code", "known_error": "In our tests on over 100 crystals, our DFT code's and VASP's mean charges of an element differed by 0.01 e in the median, and by about 0.3 e at most, in perchlorates, where our DFT code's match a calculation with all the electrons."}, "notes": ["A Bader charge is not an oxidation state: in a salt it's usually smaller, and in an alloy it also counts how the atoms share the space.", "Our own script averages the atoms' charges, and gives any maximum of the density on a bond between two like atoms of a non-metal or metalloid to those atoms.", "The remaining notes are on the crystal's structure and ground state.", "r²SCAN puts Cu's and Ag's filled d levels too high, so such a compound's gap is typically 0.6 to 1.1 eV too narrow, and can close."], "structure": {"cell": {"a": 3.987, "b": 13.435, "c": 10.186}, "sites": [["Sr", "4c", 0, 0.2484, 0.25], ["Cu", "4c", 0, 0.5296, 0.25], ["Sc", "4a", 0, 0, 0], ["Se", "4c", 0, 0.9249, 0.25], ["Se", "8f", 0, 0.3659, 0.5572]], "relaxed_in": "r²SCAN", "starting_structure": "a calculated one from the Open Quantum Materials Database"}, "values": {"mean_charges_e": {"Sr": 1.53, "Cu": 0.31, "Sc": 1.8, "Se": -1.21}, "mean_basin_volumes_Å3": {"Sr": 19.0, "Cu": 13.7, "Sc": 10.8, "Se": 30.9}}, "ground_state": {"method": "r²SCAN", "program": "our DFT code", "energy_above_hull_meV_per_atom": 0, "magnetic_order": "none"}, "notes_on_the_results": {"notes": ["The remaining notes are on the crystal's structure and ground state.", "The crystal's relaxation began in space group Pnma with 24 atoms in the primitive cell, and ended within 0.03 Å of the higher symmetry of space group Cmcm."]}, "run_times": {"this_property": ["Our DFT code, r²SCAN single point with Bader charges (12 atoms, 180 k-points): 66 s on 4 vCPUs (Intel Xeon)."]}}